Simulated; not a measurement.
{"formula": "Ca6Bi3As", "space_group": "P2_1/c", "property": "refractive index and optical absorption", "method": {"name": "r²SCAN with spin–orbit coupling, by independent particles, with the shift that would give HSE06's gap without the coupling, and without excitons, local fields or phonons", "program": "dft", "known_error": "In our tests it missed 15 measured gaps of compounds of Tl, Pb or Bi by 0.4 eV on average, mostly too low, and eight refractive indices were 4% too high."}, "notes": ["Each transition is smeared by 0.1 eV, which limits how well an onset is placed.", "The remaining notes are on the crystal's structure and ground state.", "The ground state's two gaps alone don't show whether spin–orbit coupling has inverted the bands.", "Without spin–orbit coupling, the gap in r²SCAN+rVV10 of a compound of Pb, Bi or Po can be far wider than the real one, as it is in PbTe and Bi₂Te₃.", "With spin–orbit coupling a gap in r²SCAN+rVV10 is usually too narrow, unless the bands are inverted, so it needn't be nearer the real one than the gap without."], "caution": "Some of these results are doubtful; see the notes after them.", "structure": {"cell": {"a": 7.702, "b": 8.219, "c": 13.266, "beta": 124.88}, "sites": [["Ca", "4e", 0.1333, 0.1802, 0.4385], ["Ca", "4e", 0.2488, 0.7022, 0.4267], ["Ca", "4e", 0.4003, 0.07, 0.2593], ["Bi", "2a", 0, 0, 0], ["Bi", "4e", 0.2228, 0.0755, 0.7468], ["As", "2d", 0.5, 0, 0.5]], "relaxed_in": "r²SCAN+rVV10", "starting_structure": "a calculated one from the Alexandria database"}, "values": {"refractive_index_at_long_wavelengths": 3.18, "electronic_permittivity": 10.1, "refractive_index_at_589_nm": 3.66, "refractive_index_at_589_nm_by_polarisation": {"along b": 3.56, "at 47° from a": 3.59, "at 12° from c": 3.84}, "birefringence_at_long_wavelengths": 0.096, "birefringence_at_589_nm": 0.281, "abbe_number": null, "onset_of_direct_absorption_at_1_per_μm_eV": 1.03, "onset_above_band_gap_eV": 0.27, "onset_of_direct_absorption_at_10_per_μm_eV": 1.54, "direct_absorption_at_589_nm_per_μm": 29, "efficiency_of_an_ideal_solar_cell_0.5_μm_thick_by_direct_absorption_percent": 21.8}, "ground_state": {"method": "r²SCAN+rVV10", "program": "dft", "energy_above_hull_meV_per_atom": 63, "magnetic_order": "none"}, "notes_on_the_results": {"notes": ["No transition is moved, since without the coupling the least direct gap is already 1.02 eV, as in HSE06. The coupling narrows r²SCAN's least direct gap by 0.26 eV, to 0.76 eV. It narrows r²SCAN's band gap by 0.26 eV, and the same change turns the 1.02 eV in HSE06 into 0.76 eV.", "Some polarisation reaches 1 per μm at 0.76 eV, but from 0.79 to 1.00 eV none does, and only at 1.07 eV do they all. The first polarisation lies at 17° from c and the last nearly perpendicular to the bc plane, 69° apart. In between, the strongest absorption falls back to 0.62 per μm, at 0.94 eV.", "Up to 8 eV, the mean ε₂, smoothed by 0.1 eV, has a peak of 11 at 2.5 eV.", "Light of 589 nm lies above the direct gap, so the index there is the real part of a complex one, which we haven't tested and which can change fast with the wavelength. The mean index doesn't rise from 656 nm to 486, where it is 3.80 and 3.23, so it has no Abbe number.", "Sunlight (AM1.5G) offers 57.2 mA/cm² above the band gap of 0.76 eV, of which a film 500 nm thick on a mirror, with no reflection at its front, absorbs 49.8. With only the radiative loss of a perfect absorber with that gap, a film's efficiency would be 21.8%.", "Without the coupling, by the same functional and shift, absorption would reach 1 per μm at 1.30 eV, which is 0.28 eV above its band gap of 1.02 eV; the spread between polarisations would be 0.09 eV; at 589 nm the absorption would be 24 per μm and the index 3.95; a film's efficiency would be 25.5%.", "A weaker band lies below the main absorption, and the onset at 1 per μm may be either's."]}, "run_times": {"this_property": ["r²SCAN single point (20 atoms, 18 k-points): 21 s on 4 vCPUs (AMD EPYC).", "r²SCAN single point (20 atoms, 60 k-points): 16 s on 16 vCPUs (AMD EPYC).", "r²SCAN single point with band energies (20 atoms, 18 k-points, bands at 46 k-points): 18 s on 16 vCPUs (AMD EPYC).", "r²SCAN single point with band energies (20 atoms, 18 k-points, bands at 5 k-points): 23 s on 4 vCPUs (AMD EPYC).", "HSE06 single point with band energies (20 atoms, 18 k-points, bands at 7 k-points): 30 s on 32 vCPUs (AMD EPYC).", "r²SCAN+SOC single point with band energies (20 atoms, 18 k-points, with a search for the band edges over many further k-points): 33 s on 16 vCPUs (AMD EPYC).", "r²SCAN+SOC single point with independent-particle optics (20 atoms, 36 k-points, 288-point k-mesh for the optics, 596 bands): 15 min on 16 vCPUs (AMD EPYC).", "r²SCAN single point with independent-particle optics (20 atoms, 36 k-points, 288-point k-mesh for the optics, 298 bands): 88 s on 16 vCPUs (AMD EPYC).", "r²SCAN single point with independent-particle optics (20 atoms, 24 k-points, 12-point k-mesh for the optics, 298 bands, k·p interpolation between the k-points): 3.3 min on 4 vCPUs (AMD EPYC).", "Together these used 5.2 vCPU-hours."]}}